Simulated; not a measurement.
{"formula": "LaFeTeO6", "space_group": "P-31c", "property": "magnetic ordering temperature, exchange couplings and magnons", "method": {"name": "r²SCAN+U (U = 2.5 eV on Fe) fit to collinear orders' energies, with a classical Monte Carlo", "program": "The DFT code and UppASD 6.0.2", "known_error": "On oxides and fluorides with a U it was mostly too low, and came within a quarter of the measured ordering temperature for 7 of 9 in our first test but only 1 of 11 in a second, where it gave 0.1 to 2 times the measured one, and it was far too high for a ferromagnetic iodide."}, "notes": ["These values belong to the calculated collinear order, which may well not be the real one, and another order would have others.", "The couplings are from the energies of collinear orders, with the relaxed crystal held. 10 runs were made, in cells of up to 36 atoms. The k-meshes have 24 to 48 points.", "The model leaves out anisotropy, which can hold a collinear order against a small gain.", "The Curie–Weiss temperature is much rougher than an ordering temperature, and can have the wrong sign where couplings compete.", "A coupling's neighbours are the number of such pairs that an atom of its first site has, on average.", "With the same couplings, quantum spins S would have mean-field and Curie–Weiss temperatures (S + 1)/S times as large as these classical ones.", "With a U the couplings and magnons may still be too strong. Classical spins order too low, which can hide that in the temperature.", "The values leave out spin–orbit coupling.", "The remaining notes are on the crystal's structure and ground state.", "In our tests on oxides, the gap in r²SCAN with a U missed measured ones by 0.5 eV on average, and was about as often too wide as too narrow.", "r²SCAN+U can choose the wrong magnetic order, or give one to a crystal that really has none."], "caution": "Some of these results are doubtful; see the notes after them.", "structure": {"cell": {"a": 5.22, "c": 10.386}, "sites": [["La", "2b", 0, 0, 0], ["Fe", "2c", "1/3", "2/3", 0.25], ["Te", "2d", "2/3", "1/3", 0.25], ["O", "12i", 0.0144, 0.379, 0.645]], "relaxed_in": "r²SCAN+U (U = 2.5 eV on Fe)", "starting_structure": "a calculated one from the Materials Project"}, "values": {"neel_temperature_K": 2.4, "mean_field_temperature_K": 5.9, "curie_weiss_temperature_K": -14, "model_keeps_the_order": false, "magnon_bandwidth_meV": null, "mean_spins_with_what_they_induce_μB": {"Fe": 5.0}, "chief_couplings": [{"pair": "Fe–Fe", "distance_Å": 5.22, "neighbours": 6, "spins": "67% opposed", "J_meV": -0.46}, {"pair": "Fe–Fe", "distance_Å": 6.0, "neighbours": 6, "spins": "33% opposed", "J_meV": -0.02}, {"pair": "Fe–Fe", "distance_Å": 7.96, "neighbours": 6, "spins": "opposed", "J_meV": -0.11}]}, "ground_state": {"method": "r²SCAN+U", "program": "dft", "energy_above_hull_meV_per_atom": 0, "magnetic_order": "antiferromagnetic"}, "notes_on_the_results": {"notes": ["They are fitted to E = −Σ J e·e over pairs of unit vectors, so a positive J favours parallel spins. There are 3 couplings, out to 8.0 Å, which take in those of longer bonds. The fit misses the energies by 0.00 meV per spin, where those energies span 2.5 meV per spin.", "All of one atom's couplings add up to: Fe +1.52 meV. In such a sum each counts as positive where it favours this order. In the model, parallel spins lie 2.5 meV per spin above this order, with the structure held.", "Cooled in UppASD, the model ends in a spiral or canted state, 0.01 meV per spin below this order. That gain is 0.8% of the cooled state's energy. In that state the Fe–Fe pairs at 5.22 Å that are parallel in this order have a mean cosine of +0.57, and the Fe–Fe pairs at 5.22 Å that are opposed in this order have a mean cosine of −0.89.", "In a classical Monte Carlo (UppASD) the cooled state orders at 2.4 K, against 5.9 K in mean field. That state isn't the collinear order that was calculated, but is nearly level with it and has no net moment either, so its temperatures are taken for the crystal's. Couplings that oppose this order cancel 40% of those that favour it. The Monte Carlo's figure is sensitive to errors in that share."]}, "run_times": {"this_property": ["r²SCAN+U single point, 8 runs (36 atoms, spin-polarised): from 9 s to 32 s (both of those: 24 k-points) on 16 vCPUs (AMD EPYC), summing to 2.5 min.", "r²SCAN+U single point, 2 runs (18 atoms, 48 k-points, spin-polarised): 17 to 22 s each on 4 vCPUs (AMD EPYC).", "UppASD, classical Heisenberg Monte Carlo temperature scan with the model's ground state (4 spins and 36 couplings per cell, supercells of some thousands of spins): 69 s on 16 vCPUs (AMD EPYC).", "Together these used 60 vCPU-minutes."]}}